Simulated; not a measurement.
{"formula": "LaYZn2As2O2", "space_group": "P4mm", "property": "orbital make-up of the electronic states", "method": {"name": "r²SCAN, with Löwdin's projections of the states", "program": "our DFT code", "known_error": "In our tests on 61 crystals, our DFT code and VASP agreed within 0.05 eV on a centre and 1 point on a share nine times in ten, but another choice of orbitals often changes a share by 10 to 60% of itself, and typically moves a centre by 0.1 eV, or by 0.3 for an early metal's d and 0.7 for a metal's p."}, "notes": ["Our DFT code projects the states on free atoms' orbitals, made orthogonal by Löwdin's method, and our own script averages over energy, so counts and shares are approximate.", "A shell's centre is the mean energy of the middle 80% of its filled states, over all its element's atoms, and its marks are the means around their 10% and 90% points. Its count includes its share of the bonds, so a formally empty shell has one too.", "What a shell has below the lowest energy that is counted, as in the 2s bands of N, O and F, is left out, so its count can be short.", "In our tests against measurement (in arXiv:1505.05245 and arXiv:2007.11150), r²SCAN put the d states of Zn and Cd 1.6 to 3.2 eV too high.", "Energies are from the valence-band top, and states are counted down to −12 eV, or −17 for Zn 3d and As 4s. A shell may have gaps between its marks, so its centre is a mean and needn't be a level. Weight in a distant band can pull a mark far out, and the centre too.", "The shares of the highest filled and the lowest empty state are means over any states that are degenerate with them. Those within 0.3 eV can differ, since a flatter band nearby can outweigh that state.", "The d shells of La and Y are wide enough to take in part of the neighbours' states, so their weight in the filled states can be too high.", "The f shell of La is empty in the free atom, so its count is mixed in from other states, and its weight in the filled states depends much on the projection.", "r²SCAN puts the empty f levels of La too low, so their share of the lowest empty states can be too high.", "The remaining notes are on the crystal's structure and ground state.", "The gap in r²SCAN is typically 20 to 30% too narrow, by our tests."], "caution": "Some of these results are doubtful; see the notes after them.", "values": {"filled_shells": {"La 5d": {"electrons_per_atom": 1.4, "centre_eV": -4.25, "lower_mark_eV": -7.2, "upper_mark_eV": -1.8}, "La 4f": {"electrons_per_atom": 0.2, "centre_eV": -3.2, "lower_mark_eV": -4.8, "upper_mark_eV": -1.1}, "Y 4d": {"electrons_per_atom": 1.3, "centre_eV": -4.29, "lower_mark_eV": -6.8, "upper_mark_eV": -2.2}, "Zn 3d": {"electrons_per_atom": 10.0, "centre_eV": -7.45, "lower_mark_eV": -7.8, "upper_mark_eV": -7.1}, "As 4s": {"electrons_per_atom": 1.7, "centre_eV": -10.78, "lower_mark_eV": -11.9, "upper_mark_eV": -5.6}, "As 4p": {"electrons_per_atom": 4.4, "centre_eV": -2.64, "lower_mark_eV": -5.7, "upper_mark_eV": -0.8}, "O 2p": {"electrons_per_atom": 4.8, "centre_eV": -4.05, "lower_mark_eV": -5.0, "upper_mark_eV": -2.9}}, "shares_within_0.3_eV_of_the_valence_band_top_percent": {"As 4p": 83, "Zn 3d": 4, "O 2p": 3, "La 5d": 3, "Y 4d": 3, "La 4f": 1, "the rest": 3}, "shares_within_0.3_eV_of_the_conduction_band_bottom_percent": {"La 5d": 15, "La 4f": 11, "Y 4d": 4, "As 4p": 2, "O 2p": 1, "Zn 3d": 1, "As 4s": 1, "the rest": 66}, "shares_of_the_highest_filled_state_percent": {"As 4p": 83, "O 2p": 5, "Zn 3d": 4, "Y 4d": 3, "La 5d": 2, "La 4f": 1, "the rest": 2}, "shares_of_the_lowest_empty_state_percent": {"La 5d": 15, "La 4f": 10, "Y 4d": 5, "Zn 3d": 1, "the rest": 69}}, "structure": {"cell": {"a": 4.014, "c": 9.005}, "sites": [["La", "1a", 0, 0, 0], ["Y", "1b", 0.5, 0.5, 0.2555], ["Zn", "2c", 0.5, 0, 0.6294], ["As", "1a", 0, 0, 0.456], ["As", "1b", 0.5, 0.5, 0.8042], ["O", "2c", 0.5, 0, 0.1415]], "relaxed_in": "r²SCAN", "starting_structure": "a calculated one from the Open Quantum Materials Database"}, "ground_state": {"method": "r²SCAN", "program": "our DFT code", "energy_above_hull_meV_per_atom": 10, "magnetic_order": "none"}, "notes_on_the_results": {"notes": ["The rest of the states lies in shells that aren't named, such as most elements' outer s, or in no orbital, as between the atoms. At the conduction-band bottom it is so large that the named shells are a poor description. Most metals' empty p shells aren't projected on, so their neighbours' counts and shares take in part of that weight."]}, "run_times": {"this_property": ["Our DFT code, r²SCAN single point with density of states (8 atoms, 108 k-points, 1,176-point k-mesh for the density of states): 15 s on 16 vCPUs (AMD EPYC)."]}}